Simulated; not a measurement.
{"formula": "BaZnF4", "space_group": "Cmc2_1", "property": "the elastic constants, and the bulk, shear and Young's moduli", "method": {"name": "small strains, starting from the crystal as relaxed in BEEF-vdW", "program": "VASP 6.6.1", "run_in": "BEEF-vdW", "as_run": ["VASP strained the relaxed crystal, in BEEF-vdW."], "by_quantity": ["bulk modulus: BEEF-vdW, Hill's mean"], "in_general": "The cell is strained slightly along each independent direction, its atoms are relaxed, and the elastic constants are read from the stresses, in the ground state's own method and magnetic order. The moduli are Hill's means for a dense polycrystal at 0 K. They say how a perfect crystal gives at first, and nothing of when it yields or breaks. Our DFT code, VASP or ABINIT gives the forces and stresses, and our own scripts fit the constants to them. Outside our DFT code they also relax the atoms, and they correct VASP's stress for its cutoff."}, "notes": ["VASP strained the relaxed crystal, in BEEF-vdW."], "structure": {"cell": {"a": 4.283, "b": 15.022, "c": 5.985}, "sites": [["Ba", "4a", 0, 0.149, 0], ["Zn", "4a", 0, 0.414, 0.0416], ["F", "4a", 0, 0.0788, 0.5619], ["F", "4a", 0, 0.3019, 0.2375], ["F", "4a", 0, 0.3363, 0.7679], ["F", "4a", 0, 0.4697, 0.3746]], "relaxed_in": "BEEF-vdW", "starting_structure": "a measured one from the Crystallography Open Database"}, "values": {"bulk_modulus_in_GPa": 53, "shear_modulus_in_GPa": 22, "Young's_modulus_in_GPa": 57}, "notes_on_the_results": {"notes": ["Elastic constants in GPa (atoms relaxed under strains of about 1%, x along a and y in the plane of a and b): C₁₁ = 107, C₁₂ = 37.8, C₁₃ = 55.4, C₂₂ = 67.0, C₂₃ = 32.3, C₃₃ = 71.0, C₄₄ = 13.8, C₅₅ = 38.2, C₆₆ = 25.0.", "A polycrystal, by Hill's mean: bulk modulus 52.7 GPa, shear modulus 21.7 GPa, Young's modulus 57.2 GPa, Poisson's ratio 0.32."]}, "run_times": {"this_calculation": ["The learned potential PET-OMat, finite-difference Hessian to precondition DFT's relaxation, 7 runs (12 atoms): 9 to 12 s each on 4 vCPUs (Intel Xeon), summing to 75 s.", "VASP, BEEF-vdW relaxation in a fixed cell for the elastic constants, 7 runs (12 atoms, 135 k-points): from 3.5 min (2 steps) to 11 min (4 steps) on 16 vCPUs, summing to 47 min.", "Together these used 12 vCPU-hours."]}}